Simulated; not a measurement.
{"material": "amorphous As₁₉Ge₁₆Se₆₅", "family": "selector and phase-change alloys", "design": {"base": "Se", "second": "Ge", "second_percent": 16, "third": "As", "third_percent": 19, "fourth": null, "fourth_percent": 0}, "nominal_atomic_percent": {"As": 19.0, "Ge": 16.0, "Se": 65.0}, "method": "One cell of this glass, which learned potentials quenched from the melt and DFT then relaxed. One cell's values scatter about the glass's. The melts were cooled under a load, which was chosen to bring six trial glasses near their measured densities. So fast a quench leaves more disorder than a real glass has, and the composition may really crystallise or unmix. VASP then calculated the cells in r²SCAN+rVV10 at one k-point, without spin. A cell counts as relaxed if no force is over 0.15 eV/Å. A learned potential proposes how the ions follow a strain or a field, and directions in which it slides are pinned. That can leave one cell's modulus a fifth too high. The moduli are Voigt's averages, an upper bound. Neighbours are counted within 0.4 Å of the sum of their covalent radii but not across four-membered rings, and their means are over the atoms. The mean bond length averages each kind of bond's median. The formation energy is from the elements' crystals and molecules, whose runs had their own cutoff and k-meshes, with no correction. The electrons' responses are plain r²SCAN's. The spectrum is of independent electrons on a finer mesh, with the empty bands raised by HSE06's shift. Tauc's line is fitted where α is 100,000 to 400,000 per cm. The index is at 1550 nm, from that spectrum alone. The index leaves out the defects' absorption, below the Tauc gap or under 0.25 eV in r²SCAN. A nearly gapless cell's index can be a fifth from the others'.", "check_against_measurements": {"summary": "Against measurements on chalcogenide films and glasses, this method's mean error, and its root-mean-square error in a change, were: density 3% low and 4% (32 cases, and 1 with no value); Young's modulus 14% low and 20% (32 cases); index 7% high and 11% (18 cases); dielectric constant κ 4% high and 24% (8 cases, and 2 with no value); Tauc gap 22% low and 29% (27 cases). Over amorphous materials of all sorts, they were 1% high and 2% for 50 bond lengths, and 1% high and 13% for 53 coordination numbers. Between like materials the Tauc gap did no better than predicting no change. There were too few cases to judge dielectric constant κ. No formation energy or thermal conductivity was compared.", "properties": {"density": {"bar": "met", "least_change_taken_as_resolved": "10%"}, "Young's modulus": {"bar": "missed, with an error in a change of 20%, against a bar of 13% and 44% for predicting no change", "least_change_taken_as_resolved": "22%"}, "refractive index": {"bar": "missed, with an error in a change of 11%, against a bar of 3.5% and 22% for predicting no change", "least_change_taken_as_resolved": "13%"}, "mean bond length": {"bar": "missed, with an error in a change of 2.7% among films, against a bar of 2% and 22% for predicting no change", "least_change_taken_as_resolved": "4%"}, "mean coordination number": {"bar": "missed, with an error in a change of 13% (15% among films), against a bar of 10% and 69% for predicting no change", "least_change_taken_as_resolved": "17%"}}, "failed": {"Tauc gap, between like materials": "an error in a change of 29%, against a bar of 9% and 24% for predicting no change"}}, "atoms_in_the_cell": {"As": 18, "Ge": 16, "Se": 63}, "density_g_per_cm3": 4.096, "youngs_modulus_gpa": 11.347, "mean_coordination": 2.515, "mean_bond_length_angstrom": 2.395, "formation_energy_ev_per_atom": -0.117, "static_dielectric_constant": 7.609, "refractive_index": 2.481, "tauc_gap_ev": 1.841, "bulk_modulus_gpa": 10.214, "shear_modulus_gpa": 4.315, "electronic_dielectric_constant": 5.931, "hse06_gap_between_levels_at_gamma_ev": 2.117, "failures": [], "structure_from_the_learned_potential": {"cubic_cell_side_angstrom": 14.387, "positions_angstrom": {"As": [[7.464, 5.523, 4.803], [8.829, 12.574, 3.445], [13.549, 2.083, 0.676], [6.821, 14.034, 3.574], [5.078, 12.324, 3.29], [5.302, 10.515, 9.172], [5.355, 2.723, 1.935], [7.419, 12.378, 10.611], [5.64, 5.206, 13.616], [11.096, 0.676, 10.024], [12.813, 11.754, 14.007], [9.371, 12.865, 12.144], [12.405, 14.041, 7.104], [4.666, 8.185, 0.014], [6.208, 14.235, 11.681], [11.34, 2.973, 12.36], [2.818, 5.811, 10.531], [3.683, 3.735, 13.153]], "Ge": [[13.756, 9.32, 6.904], [2.906, 3.68, 7.784], [7.932, 7.456, 12.565], [11.861, 4.52, 6.066], [3.217, 12.431, 11.092], [12.16, 6.181, 8.541], [6.148, 4.86, 8.055], [0.284, 11.749, 4.337], [1.933, 8.655, 4.031], [4.526, 7.159, 3.246], [7.65, 12.787, 6.975], [12.108, 3.835, 3.113], [10.657, 9.528, 12.726], [0.517, 14.027, 13.012], [1.979, 9.326, 9.471], [1.152, 0.052, 5.415]], "Se": [[2.2, 12.304, 5.612], [12.708, 10.394, 11.983], [4.742, 12.714, 12.869], [6.748, 10.606, 7.238], [10.901, 1.433, 7.742], [7.49, 7.477, 6.254], [11.789, 2.423, 5.0], [9.043, 7.158, 0.314], [4.927, 0.696, 0.704], [12.522, 13.953, 12.969], [9.326, 11.151, 13.856], [1.443, 13.981, 10.83], [11.249, 7.768, 14.184], [2.285, 6.874, 2.498], [1.739, 3.783, 9.854], [6.947, 3.472, 0.282], [3.961, 10.362, 0.809], [0.276, 10.701, 8.612], [12.9, 2.15, 10.731], [5.752, 3.142, 9.654], [4.251, 12.694, 8.969], [3.481, 4.053, 1.157], [5.131, 5.135, 4.269], [0.781, 7.7, 5.887], [10.506, 5.021, 11.411], [7.375, 3.715, 6.345], [12.479, 6.191, 10.893], [7.975, 0.025, 13.342], [1.724, 3.532, 5.71], [0.812, 10.211, 2.644], [7.383, 6.817, 8.535], [0.962, 7.233, 9.899], [13.784, 4.901, 7.388], [8.253, 13.893, 8.98], [6.264, 7.692, 1.736], [7.15, 5.36, 11.698], [14.354, 3.591, 2.386], [0.823, 12.038, 14.247], [9.609, 12.405, 5.716], [2.126, 5.539, 12.845], [2.577, 10.182, 11.576], [11.729, 5.926, 4.143], [12.246, 13.088, 9.324], [14.026, 13.911, 3.629], [3.553, 13.915, 2.219], [8.977, 1.975, 2.679], [3.748, 9.131, 7.933], [10.252, 5.003, 7.737], [6.152, 9.015, 12.698], [0.171, 0.747, 7.438], [6.369, 0.053, 5.866], [12.918, 4.053, 13.781], [10.483, 3.25, 1.42], [12.768, 10.917, 5.467], [6.035, 11.34, 1.352], [11.718, 8.33, 7.59], [9.362, 8.525, 10.994], [4.204, 9.077, 4.615], [4.023, 5.758, 7.555], [1.33, 1.535, 14.172], [4.527, 1.946, 8.016], [2.79, 1.673, 4.766], [10.172, 14.278, 2.438]]}}, "structure_relaxed_by_dft": {"cubic_cell_side_angstrom": 14.478, "positions_angstrom": {"As": [[7.537, 5.506, 4.879], [8.762, 12.678, 3.431], [13.604, 2.074, 0.663], [6.748, 14.158, 3.602], [5.041, 12.406, 3.263], [5.315, 10.601, 9.274], [5.383, 2.728, 1.879], [7.456, 12.491, 10.684], [5.694, 5.21, 13.656], [11.175, 0.681, 10.086], [12.888, 11.819, 14.079], [9.423, 12.937, 12.216], [12.488, 14.154, 7.125], [4.749, 8.218, 0.021], [6.224, 14.31, 11.804], [11.352, 3.013, 12.421], [2.825, 5.896, 10.568], [3.717, 3.765, 13.207]], "Ge": [[13.891, 9.389, 6.964], [2.903, 3.739, 7.797], [7.993, 7.466, 12.591], [11.98, 4.555, 6.12], [3.233, 12.508, 11.195], [12.313, 6.204, 8.61], [6.139, 4.886, 8.121], [0.344, 11.849, 4.434], [2.029, 8.735, 4.11], [4.608, 7.194, 3.274], [7.672, 12.876, 7.043], [12.183, 3.815, 3.146], [10.719, 9.564, 12.797], [0.506, 14.126, 13.064], [1.985, 9.42, 9.537], [1.197, 0.094, 5.473]], "Se": [[2.234, 12.429, 5.738], [12.782, 10.434, 12.061], [4.767, 12.728, 12.972], [6.846, 10.682, 7.388], [10.994, 1.452, 7.808], [7.528, 7.477, 6.33], [11.843, 2.444, 5.057], [9.071, 7.161, 0.257], [4.883, 0.696, 0.667], [12.603, 14.017, 13.026], [9.382, 11.193, 13.909], [1.466, 14.062, 10.89], [11.283, 7.788, 14.244], [2.349, 6.953, 2.553], [1.765, 3.849, 9.888], [6.958, 3.398, 0.17], [4.044, 10.413, 0.785], [0.246, 10.773, 8.708], [12.951, 2.172, 10.844], [5.714, 3.135, 9.689], [4.329, 12.823, 9.106], [3.528, 4.117, 1.124], [5.191, 5.158, 4.293], [0.849, 7.78, 5.95], [10.587, 5.106, 11.484], [7.398, 3.731, 6.425], [12.579, 6.234, 10.981], [8.012, 14.44, 13.453], [1.727, 3.571, 5.719], [0.94, 10.331, 2.741], [7.412, 6.823, 8.611], [0.956, 7.34, 9.993], [13.918, 4.881, 7.455], [8.261, 14.027, 9.034], [6.347, 7.726, 1.746], [7.188, 5.363, 11.722], [14.432, 3.546, 2.385], [0.797, 12.134, 14.321], [9.572, 12.46, 5.688], [2.146, 5.565, 12.893], [2.608, 10.248, 11.649], [11.891, 5.934, 4.167], [12.347, 13.203, 9.356], [14.173, 14.0, 3.682], [3.517, 13.99, 2.17], [9.019, 2.004, 2.751], [3.733, 9.287, 7.975], [10.379, 5.06, 7.809], [6.24, 9.048, 12.787], [0.152, 0.82, 7.452], [6.329, 14.474, 5.915], [12.923, 4.057, 13.893], [10.548, 3.224, 1.455], [12.9, 11.018, 5.557], [6.094, 11.431, 1.347], [11.871, 8.332, 7.604], [9.424, 8.568, 11.038], [4.317, 9.086, 4.683], [4.033, 5.814, 7.572], [1.288, 1.575, 14.203], [4.508, 1.981, 8.004], [2.849, 1.706, 4.842], [10.111, 14.369, 2.398]]}}, "run_times": ["melt and quench on a learned NEP in LAMMPS, and an anneal on PET-MAD-S 1.6, 6 runs (97 to 103 atoms): 1,016 to 1,145 s each on 4 vCPUs (AMD EPYC).", "r²SCAN+rVV10 relaxation in VASP, 6 runs (97 to 103 atoms): 493 to 1,612 s each on 16 vCPUs (AMD EPYC).", "r²SCAN response to a field in VASP, 3 runs (97 to 103 atoms): 1,230 to 2,595 s each on 16 vCPUs (AMD EPYC, Intel Xeon).", "r²SCAN+rVV10 force constants in VASP, 3 runs (97 to 103 atoms): 451 to 666 s each on 16 vCPUs (AMD EPYC, Intel Xeon).", "r²SCAN+rVV10 elastic constants in VASP, 6 runs (97 to 103 atoms): 1,075 to 2,074 s each on 16 vCPUs (AMD EPYC).", "HSE06 levels in VASP, 4 runs (97 to 103 atoms): 178 to 325 s each on 16 vCPUs (AMD EPYC).", "r²SCAN optical spectrum in VASP, 4 runs (97 to 103 atoms): 445 to 934 s each on 16 vCPUs (AMD EPYC, Intel Xeon).", "r²SCAN response to a field in VASP, with no result: 194 s on 16 vCPUs (AMD EPYC)."]}